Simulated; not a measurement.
{"formula": "Al2Mo3O12", "space_group": "Pbcn", "property": "Seebeck coefficient against doping and temperature", "of": {"carriers": "electrons"}, "method": {"name": "Boltzmann equation at a constant relaxation time, on r²SCAN's bands with spin–orbit coupling", "program": "The DFT code and BoltzTraP2 26.3.1", "known_error": "In our only tests with gaps over 1 eV in r²SCAN, on three oxides and TiCoSb, whose gaps reach 2.2 eV, it fell short of all 14 measured coefficients, typically by a third. Our checks add no k-points between the lines that a note describes, so a value can occasionally be off by several times what they show, above all where many bands cross near an edge, as in a supercell."}, "notes": ["Each mass is that of one parabolic band with as many electrons and the same conductivity or Seebeck coefficient.", "The values without an axis are for grains of all orientations side by side.", "While one sign of carrier conducts, the coefficient depends on how the relaxation time changes with energy, and not on its length. The second set of values has scattering in proportion to the density of states, which in doped crystals missed measurements by more, nearly always falling short, and sometimes had the wrong sign.", "Doping only moves the Fermi level in the static crystal's bands, which is crude at 10²¹ per cm³. Phonon drag and polarons are left out, and whether the crystal can be so doped or so heated isn't calculated.", "The remaining notes are on the crystal's structure and ground state.", "In a wide-gap oxide of Ti, V, Nb, Ta, Mo or W, the gap in r²SCAN is typically 0 to 15% below the measured edge of absorption, by our tests."], "caution": "Some of these results are doubtful; see the notes after them.", "values": {"net_doping_per_cm3": [1e+18, 1e+19, 1e+20, 1e+21], "seebeck_coefficient_microvolt_per_K": {"300 K": [-752, -553, -355, -162], "600 K": [-816, -617, -419, -222], "900 K": [-848, -649, -451, -252]}, "seebeck_coefficient_with_scattering_by_density_of_states_microvolt_per_K": {"300 K": [-712, -513, -315, -122], "600 K": [-797, -598, -400, -207], "900 K": [-842, -644, -445, -250]}, "seebeck_coefficient_by_axis_microvolt_per_K": {"a": {"300 K": [-739, -541, -344, null], "600 K": [null, null, null, null], "900 K": [null, null, null, null]}, "b": {"300 K": [-742, -544, -345, -147], "600 K": [-797, -599, -400, -201], "900 K": [-829, -631, -432, -234]}, "c": {"300 K": [-772, -574, -376, -185], "600 K": [-833, -635, -437, -239], "900 K": [-859, -660, -462, -263]}}, "conductivity_over_relaxation_time_1e18_per_ohm_m_s": {"300 K": [0.0024, 0.024, 0.24, 2.0], "600 K": [0.0014, 0.014, 0.14, 1.3], "900 K": [0.001, 0.01, 0.1, 0.97]}, "conductivity_over_relaxation_time_by_axis_1e18_per_ohm_m_s": {"a": {"300 K": [0.00098, 0.0098, 0.096, null], "600 K": [null, null, null, null], "900 K": [null, null, null, null]}, "b": {"300 K": [0.0039, 0.039, 0.38, 3.2], "600 K": [0.002, 0.02, 0.2, 1.8], "900 K": [0.0013, 0.013, 0.13, 1.2]}, "c": {"300 K": [0.0024, 0.024, 0.24, 2.2], "600 K": [0.0017, 0.017, 0.16, 1.6], "900 K": [0.0013, 0.013, 0.13, 1.2]}}, "fermi_level_above_the_conduction_band_bottom_eV": {"300 K": [-0.18, -0.12, -0.06, 0.01], "600 K": [-0.41, -0.29, -0.17, -0.04], "900 K": [-0.65, -0.47, -0.29, -0.11]}, "conductivity_mass_in_electron_masses": {"300 K": [12, 12, 12, 14], "600 K": [20, 20, 20, 22], "900 K": [27, 27, 28, 29]}, "seebeck_mass_in_electron_masses": {"300 K": [7.4, 7.4, 7.3, 6.8], "600 K": [6.1, 6.1, 6.0, 5.8], "900 K": [5.2, 5.2, 5.2, 5.0]}, "highest_power_factor_over_relaxation_time_1e10_W_per_m_K2_s": {"300 K": 5.5, "600 K": 6.3, "900 K": 6.2}, "doping_at_that_power_factor_per_cm3": {"300 K": 7e+20, "600 K": 1e+21, "900 K": 1e+21}, "seebeck_coefficient_at_that_power_factor_microvolt_per_K": {"300 K": -190, "600 K": -222, "900 K": -252}, "gap_of_these_bands_eV": 4.22}, "structure": {"cell": {"a": 12.541, "b": 9.048, "c": 9.13}, "sites": [["Al", "8d", 0.1195, 0.2502, 0.0356], ["Mo", "4c", 0, 0.5242, 0.25], ["Mo", "8d", 0.1452, 0.1019, 0.3799], ["O", "8d", 0.0208, 0.1796, 0.4239], ["O", "8d", 0.0628, 0.3652, 0.8825], ["O", "8d", 0.0965, 0.4102, 0.1667], ["O", "8d", 0.1401, 0.0906, 0.9069], ["O", "8d", 0.1722, 0.1365, 0.1935], ["O", "8d", 0.2439, 0.1802, 0.4929]], "relaxed_in": "r²SCAN", "starting_structure": "a calculated one from the Materials Project"}, "ground_state": {"method": "r²SCAN", "program": "dft", "energy_above_hull_meV_per_atom": 0, "magnetic_order": "none"}, "notes_on_the_results": {"notes": ["The electrons are so heavy that they may hop rather than move in bands, which the calculation assumes.", "The bands have a gap of 4.22 eV, against a gap of 4.22 eV without spin–orbit coupling.", "The sums count the calculated bands' states within 1.2 eV of the band edges, with BoltzTraP2's limit on the Fermi function's argument (fd._FD_XMAX) set to 60. For the second set, our script finds the mean squared velocity at each energy in bins of 0.005 meV, on up to eight randomly shifted k-meshes.", "BoltzTraP2 interpolated the bands from 126 k-points that symmetry leaves distinct, and misses further points near the edges by about 2 meV. The crystal's lattice planes lie up to 12.5 Å apart, so each k-point near a band edge was put on a line of 16 across the zone, at right angles to those planes. As a check, the sums were repeated with lines of half as many, and with a Fourier series that is smoother from one line to the next, each time with other random shifts. That changes the given tables of Seebeck coefficients and conductivities by 5% or less, with a coefficient's size taken as at least 86 μV/K and at most 500. Any that it changes by over 5%, or doesn't give, is null, as is an axis's coefficient wherever its conductivity is. So is any mass or power factor that rests on one, or itself changes by over 10%, or whose best doping isn't settled.", "The highest power factor is sought among the dopings of 10¹⁷ to 10²¹ per cm³ that give the coefficient the carriers' own sign, and leave the Fermi level within 0.5 eV of the gap. At 600 and 900 K it is still rising at one of those limits."]}, "run_times": {"this_property": ["r²SCAN+SOC single point with band energies (68 atoms, 8 k-points, bands at 12 k-points): 4 s on one H100 GPU.", "r²SCAN+SOC single point with band energies, 3 runs (68 atoms, 8 k-points): from 3.6 min (bands at 42 k-points) to 12 min (bands at 55 k-points) on 16 vCPUs, summing to 23 min.", "BoltzTraP2, band interpolation and Boltzmann transport, 3 runs (68 atoms, 68 bands): from 41 s (70 irreducible k-points) to 47 s (126 irreducible k-points) on 4 vCPUs (Intel Xeon), summing to 2.2 min.", "Together these used 6.3 vCPU-hours and 4 s of an H100."]}}